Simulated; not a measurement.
{"formula": "SiC", "space_group": "R3m", "property": "second-order optical susceptibility", "method": {"name": "r²SCAN perturbation theory to third order, for the electrons at low frequency with the ions held", "program": "The DFT code, with our own scripts for the figures over directions", "known_error": "In our tests on 17 crystals with gaps over 1.5 eV in r²SCAN, a main entry was typically 15% from the one measured with infrared light and at worst 3 times it, in NaNO₂, and small entries were far rougher."}, "notes": ["The response has local fields but no excitons, and keeps r²SCAN's own gap, which is about 2.5 eV on its k-mesh, though a mesh can miss the band edges.", "d is half of χ⁽²⁾, in Voigt's notation with x along a and z along c. Symmetry, and Kleinman's at low frequency, gives the entries that aren't listed, and all change sign in the inverted crystal.", "A powder's d is Kurtz and Perry's root mean square over orientations, which ignores phase matching. The largest d is a size, without its sign.", "Miller's ratio is the powder's d over the cube of the mean linear susceptibility.", "The remaining notes are on the crystal's structure and ground state.", "The gap in r²SCAN is typically 20 to 30% too narrow, by our tests."], "values": {"powder_d_pm_per_V": 6.08, "largest_d_with_pump_and_harmonic_polarised_alike_pm_per_V": 10.6, "light_polarised_for_that_d": "along c", "d_pm_per_V": {"d33": 10.6, "d31": -5.73, "d22": 0.42}, "refractive_indices_for_light_polarised": {"across c": 2.558, "along c": 2.595}, "miller_ratio_pm_per_V": 0.035}, "measured": ["Measured on SiC (6H, P63mc): refractive index 2.55 (in the basal plane, 300 K, infrared).", "Measured on SiC (moissanite, P63mc): refractive index 2.654 (single crystal, at 755 nm, along c).", "Measured on SiC (hexagonal, P63mc): refractive index 2.65 (at 589 nm, in the basal plane, 298 K).", "Measured on SiC (hexagonal, P63mc): refractive index 2.7337 (at 501.7 nm, along c, 298 K).", "Measured on SiC (phase not stated): refractive index 2.6351 (single crystal, at 632.8 nm, in the basal plane).", "Measured on SiC (phase not stated): refractive index 2.691 (at 589 nm, along c)."], "structure": {"cell": {"a": 3.079, "c": 143.503}, "sites": [["Si", "3a", 0, 0, 0], ["Si", "3a", 0, 0, 0.0351], ["Si", "3a", 0, 0, 0.0877], ["Si", "3a", 0, 0, 0.1404], ["Si", "3a", 0, 0, 0.193], ["Si", "3a", 0, 0, 0.2456], ["Si", "3a", 0, 0, 0.2983], ["Si", "3a", 0, 0, 0.3509], ["Si", "3a", 0, 0, 0.4035], ["Si", "3a", 0, 0, 0.4386], ["Si", "3a", 0, 0, 0.5088], ["Si", "3a", 0, 0, 0.5439], ["Si", "3a", 0, 0, 0.614], ["Si", "3a", 0, 0, 0.6491], ["Si", "3a", 0, 0, 0.7193], ["Si", "3a", 0, 0, 0.7895], ["Si", "3a", 0, 0, 0.8246], ["Si", "3a", 0, 0, 0.8947], ["Si", "3a", 0, 0, 0.9298], ["C", "3a", 0, 0, 0.0132], ["C", "3a", 0, 0, 0.0483], ["C", "3a", 0, 0, 0.1009], ["C", "3a", 0, 0, 0.1535], ["C", "3a", 0, 0, 0.2062], ["C", "3a", 0, 0, 0.2588], ["C", "3a", 0, 0, 0.3115], ["C", "3a", 0, 0, 0.3641], ["C", "3a", 0, 0, 0.4167], ["C", "3a", 0, 0, 0.4518], ["C", "3a", 0, 0, 0.5219], ["C", "3a", 0, 0, 0.557], ["C", "3a", 0, 0, 0.6272], ["C", "3a", 0, 0, 0.6623], ["C", "3a", 0, 0, 0.7325], ["C", "3a", 0, 0, 0.8026], ["C", "3a", 0, 0, 0.8377], ["C", "3a", 0, 0, 0.9079], ["C", "3a", 0, 0, 0.943]], "relaxed_in": "r²SCAN", "starting_structure": "a calculated one from the Materials Project"}, "ground_state": {"method": "r²SCAN", "program": "dft", "energy_above_hull_meV_per_atom": 0, "magnetic_order": "none"}, "run_times": {"this_property": ["r²SCAN DFPT Raman tensors and χ⁽²⁾ with their ground state (38 atoms, 25 k-points, 675-point k-mesh for the density and further k-points of its own for the field's response): 14 min on 16 vCPUs (Intel Xeon)."]}}